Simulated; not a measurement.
{"formula": "Ge2Ta2O7", "space_group": "Cmc2_1", "property": "relaxed structure and formation energy", "method": {"name": "r²SCAN", "program": "dft", "known_error": "On oxides and halides in our tests, it missed measured formation enthalpies by 0.07 eV per atom and volumes by 1% on average. Its competing phases and elements may have used any of our builds. Put on one zero, their energies agreed within 0.13 meV per atom in nine of ten, but about one magnetic run in fifty ended in another state."}, "notes": ["The values with spin–orbit coupling rest on a further run, with no atom moved. All the others leave it out.", "The hull is built from a list of measured and predicted phases of these elements, in the same method. Most of those were relaxed by a learned potential and then loosely by DFT, which in a few left the potential's cell as it was.", "In our tests the cohesive energies of 22 transition metals missed by 0.4 eV per atom on average, and a compound carries its elements' errors in proportion.", "A label such as Ge1 counts that element's sites, in the structure's order.", "Our list of phases has no other structure of this formula, so none was compared.", "The relaxed crystal is itself among the listed phases, one from the Materials Project.", "The gap in r²SCAN is typically 20 to 30% too narrow, by our tests."], "values": {"formation_energy_eV_per_atom": -2.302, "energy_above_hull_meV_per_atom": 160, "cohesive_energy_eV_per_atom": 6.26, "band_gap_eV": 2.27, "gap_is_direct": false, "least_direct_gap_eV": 2.75, "density_g_per_cm3": 7.08, "volume_Å3_per_atom": 13.2, "magnetic_order": "none", "formation_energy_with_spin_orbit_eV_per_atom": -2.298, "band_gap_with_spin_orbit_eV": 2.25, "least_direct_gap_with_spin_orbit_eV": 2.73, "dimensions_of_bonding": 3, "is_polar": true, "nearest_neighbours_Å": {"Ta–O": 1.84, "Ge–O": 1.86}, "neighbours": {"Ge1": "4 O (1 at 2.01, 2 at 2.16 and 1 at 2.18 Å) [GeO₄, all to one side, with angles of 74, 77, 107 and 130°]", "Ge2": "3 O (1 at 1.86 and 2 at 2.19 Å) [GeO₃, with angles of 86 and 127°]", "Ta1 and Ta2": "6 O at 1.84 to 2.21 Å [TaO₆ octahedron, uneven bonds, angles 75 to 101°]", "O1 and O2": "1 Ge at 2.01 to 2.18 Å and 2 Ta at 1.99 to 2.01 Å", "O3": "1 Ge at 1.86 Å and 1 Ta at 1.90 Å (Ge–O–Ta 123°)", "O4": "1 Ta at 1.89 Å and 2 Ge at 2.19 Å", "O5": "2 Ta at 1.86 and 2.06 Å (163° apart)", "O6": "2 Ta at 2.11 and 2.15 Å and 2 Ge at 2.16 Å", "O7": "2 Ta at 1.84 and 2.21 Å (178° apart)"}, "shortest_distances_of_other_pairs_Å": {"Ge–Ta": 3.17, "Ta–Ta": 3.88, "Ge–Ge": 3.91}, "lowest_mixture_of_other_formulas": [{"formula": "Ta2O5", "space_group": "C2/c", "share_of_atoms": 0.636, "formation_energy_eV_per_atom": -3.09, "structure_is_by_analogy": true}, {"formula": "GeO2", "space_group": "P4_2/mnm", "share_of_atoms": 0.273, "formation_energy_eV_per_atom": -1.818, "structure_is_from": "the Materials Project"}, {"formula": "Ge", "share_of_atoms": 0.091}], "energy_above_that_mixture_meV_per_atom": 160}, "structure": {"cell": {"a": 3.907, "b": 26.117, "c": 5.691}, "sites": [["Ge", "4a", 0, 0.0672, 0], ["Ge", "4a", 0, 0.2116, 0.3516], ["Ta", "4a", 0, 0.3374, 0.4053], ["Ta", "4a", 0, 0.4449, 0.9353], ["O", "4a", 0, 0.0577, 0.3508], ["O", "4a", 0, 0.1495, 0.9347], ["O", "4a", 0, 0.2768, 0.2201], ["O", "4a", 0, 0.2981, 0.6849], ["O", "4a", 0, 0.3863, 0.1219], ["O", "4a", 0, 0.4059, 0.603], ["O", "4a", 0, 0.494, 0.1676]], "relaxed_in": "r²SCAN", "before_relaxation": {"source": "a calculated one from the Alexandria database", "space_group": "Cmc2_1", "cell": {"a": 3.939, "b": 26.637, "c": 5.77}, "sites": [["Ge", "4a", 0, 0.0663, 0], ["Ge", "4a", 0, 0.2157, 0.3465], ["Ta", "4a", 0, 0.3389, 0.4039], ["Ta", "4a", 0, 0.4455, 0.935], ["O", "4a", 0, 0.0562, 0.3552], ["O", "4a", 0, 0.1486, 0.9284], ["O", "4a", 0, 0.2804, 0.2077], ["O", "4a", 0, 0.2969, 0.6733], ["O", "4a", 0, 0.3881, 0.124], ["O", "4a", 0, 0.4059, 0.6063], ["O", "4a", 0, 0.4943, 0.1663]]}}, "notes_on_the_results": {"notes": ["DFT reaches this structure both by itself and after a learned potential has taken the relaxation's first steps. No distortion of lower symmetry was looked for, except any that an order of spins or orbitals brings, so the crystal may be unstable against one.", "Through its 4 O, Ge1 shares edges with 4 Ta, and corners with 2 Ge (Ge–O–Ge 130°). Through its 3 O, Ge2 shares corners with 2 Ge (Ge–O–Ge 127°) and 3 Ta. Through its 6 O, Ta1 shares edges with 2 Ge, and corners with 3 Ge and 4 Ta (Ta–O–Ta 151 to 163°). Through its 6 O, Ta2 shares edges with 2 Ge, and corners with 6 Ta (Ta–O–Ta 151 to 178°).", "The formation energy is relative to diamond Ge, bcc Ta and O₂ molecules.", "No moments survive from a start with parallel spins.", "The band gap is indirect, from a point near k = (0.51, 0, 0) to the zone-boundary point k = (0, 1, 0). The least direct gap lies at a point near k = (0, 1, 0.22). Here k is in the reciprocal axes of the conventional cell."]}, "run_times": {"relaxation_and_ground_state": ["The learned potential PET-MAD, first guess at the structure, which DFT may not use (22 atoms): 13 s on 4 vCPUs (AMD EPYC).", "r²SCAN single point, 3 runs (22 atoms): from 13 s (20 k-points) to 55 s (40 k-points, spin-polarised) on 4 vCPUs, summing to 87 s.", "r²SCAN single point (22 atoms, 160 k-points): 14 s on 16 vCPUs (AMD EPYC).", "r²SCAN relaxation (22 atoms, 40 k-points, 8 steps): 16 s on 16 vCPUs (AMD EPYC).", "r²SCAN relaxation (22 atoms, 20 k-points, 9 steps): 30 s on 4 vCPUs (AMD EPYC).", "r²SCAN single point with band energies (22 atoms, 40 k-points, bands at 62 k-points): 16 s on 16 vCPUs (AMD EPYC).", "r²SCAN single point with band energies (22 atoms, 40 k-points, bands at 18 k-points): 38 s on 4 vCPUs (Intel Xeon).", "r²SCAN+SOC single point with band energies (22 atoms, 20 k-points, bands at 13 k-points): 27 s on 16 vCPUs (AMD EPYC).", "Together these used 31 vCPU-minutes."]}}